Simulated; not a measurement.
{"material": "amorphous SiO₂/largely crystalline HfO₂ with an oxide layer of 75% Ho and 25% Nb", "family": "dipole layers between amorphous silica and largely crystalline hafnia", "design": {"dopant": "Nb", "codopant": "Ho", "share": 75}, "added_cations_1e14_per_cm2": {"Ho": 5.44, "Nb": 1.81}, "method": "Learned potentials made this structure. NEP89 quenched the two films, and PET-MAD relaxed them, and then, with every mass set to 25 u, melted the middle of the stack at 5000 K, held it at 3200 K for 4.5 ps, cooled it to 1400 K in 9 ps and then to 100 K, and relaxed it. r²SCAN in our DFT code at 500 eV (PAW, Γ point, dipole correction) then relaxed it for up to 12 steps, towards 0.12 eV/Å. Atoms tagged 0 stayed where the potentials put them, and those tagged 2 moved as one body. The undoped stacks' and crystalline oxides' values were calculated beforehand in our DFT code, with the same PAW files. A threshold shift is the vacuum step of a blank, which is the same stack with a layer of HfO₂, less this stack's. The learned potential is poor for open 4f shells, so it melted Y in place of Ho, and only the DFT relaxation tells the two apart. There Ho is trivalent, with its 4f electrons held in the core, so their levels are left out of the gap.", "check_against_measurements": "This method missed its check: for six elements, differences between mean shifts were 0.32 V off, where 0.25 was allowed and predicting no change gives 0.44. That supports a large change's direction, and not its size. The other quantities are unchecked. No measured shift was compared for Ho. No measured shift was compared for Nb.", "limits": "There is no silicon channel, gate metal or fixed charge, and the layer was put at the interface by hand. The potentials have no explicit long-range electrostatics. PET-MAD's energies favour large dipoles more than r²SCAN's do, so it probably exaggerates differences between layers. The slab's free faces can set its gap. The melt's height is fixed by an assumed volume for each oxide, which the added thickness mostly repeats.", "note": "This is one small glass. Its step scatters from glass to glass by 0.6 to 1.2 V, depending on the layer, so only the mean of many is a prediction. A state's shares are as our DFT code divides it among the atoms, and another division would give other shares.", "caution": "Some of these results are doubtful; see the notes after them.", "zero_of_the_shifts": "The blank only adds HfO₂ to HfO₂, which should shift nothing, yet its vacuum step lies 0.26 ± 0.05 V from that of the stack with no layer, for an unknown cause. So the zero of these shifts is unsure by about that much, and those from the blank were mostly more negative than the measured ones.", "threshold_shift_of_all_cells_V": {"mean": -0.393, "standard_error": 0.077, "cells": 127, "mean_from_the_stack_with_no_layer": -0.137}, "r2SCAN": {"vacuum_step_hafnia_less_silica_eV": -0.967, "slab_gap_eV": 3.738, "highest_filled_state_shares": {"Si": 0.0, "O": 0.94, "Hf": 0.02, "Nb": 0.01, "Ho": 0.02}, "lowest_empty_state_shares": {"Si": 0.0, "O": 0.35, "Hf": 0.04, "Nb": 0.58, "Ho": 0.03}, "threshold_shift_V": -0.576, "largest_force_left_eV_per_angstrom": 1.092, "dopants": {"Ho": {"effective_coordination_number": 5.21, "oxygen_bond_angstrom": 2.253, "share_of_its_oxygens_on_Si": 0.39, "share_of_its_oxygens_on_Hf": 0.46}, "Nb": {"effective_coordination_number": 4.4, "oxygen_bond_angstrom": 1.905, "share_of_its_oxygens_on_Si": 0.0, "share_of_its_oxygens_on_Hf": 0.56}}, "Si_O_Si_bridges": 44, "oxygens_on_one_Si": 8, "O_O_bonds": 0}, "structure_from_the_learned_potentials": {"cell_angstrom": [10.5, 10.5, 29.0], "elements": "Si O Si Si Si O O O O Si O O Si O O O O O Si O O Si O O Si Si O Si O Si O O O O Si O O Si O Si O O O Si Si O Si Si Si O Si O O O Si O O O O O O O O Si O O O O O Si O O Hf O Hf O O O O O O Hf O O O Hf Hf O Hf O O Hf Hf Hf O O Hf O Hf O O Hf Hf Hf O Hf O O O Hf O O Hf Hf Hf O O O O O O Hf O O Hf O O O O O O O O O O Hf O O Hf Hf O O O O Nb O O O O Ho O Ho Ho O O O Ho O O Nb Ho O O O O Ho", "tags": "0000100111000100000111001101100111011011100001101100001110011011110010002212121222122121222221112111211221222211221221211221112222211111121111111111111111111111111111", "positions_angstrom": [[8.664, 9.329, 6.092], [10.185, 8.838, 6.032], [7.684, 6.596, 5.945], [7.259, 2.282, 8.371], [5.133, 10.459, 11.375], [2.057, 10.131, 6.013], [5.978, 1.662, 7.578], [2.62, 5.255, 11.299], [4.269, 6.972, 12.057], [2.827, 2.43, 8.914], [9.453, 3.037, 5.099], [3.985, 9.291, 7.489], [4.941, 5.082, 6.119], [10.31, 0.121, 9.4], [10.035, 4.465, 7.348], [1.264, 8.725, 8.077], [8.048, 9.364, 7.612], [1.68, 3.224, 8.145], [7.469, 8.053, 8.412], [3.665, 0.426, 11.892], [3.6, 7.311, 9.475], [2.203, 10.304, 12.028], [6.226, 5.941, 5.602], [8.746, 0.332, 5.482], [5.308, 4.329, 9.0], [3.858, 6.248, 10.694], [8.416, 2.32, 7.256], [9.1, 0.724, 10.306], [4.264, 3.117, 9.024], [5.539, 1.998, 6.032], [4.389, 0.881, 5.761], [0.686, 3.575, 12.296], [10.269, 8.185, 10.386], [7.874, 1.25, 9.439], [3.386, 0.126, 6.803], [2.244, 2.638, 10.446], [0.593, 4.743, 9.852], [2.026, 5.938, 5.966], [6.035, 1.282, 11.352], [1.726, 8.843, 14.788], [6.813, 3.72, 8.971], [6.88, 1.986, 5.109], [7.811, 8.13, 5.344], [4.512, 8.522, 8.79], [0.859, 4.606, 8.262], [9.415, 1.94, 11.344], [0.009, 2.084, 12.584], [1.22, 8.806, 6.456], [1.536, 4.017, 10.984], [5.097, 5.272, 10.293], [9.922, 4.499, 5.719], [8.8, 5.603, 5.323], [1.813, 5.718, 7.567], [5.887, 7.891, 8.271], [8.816, 8.393, 11.136], [2.897, 3.75, 14.078], [5.874, 9.568, 12.558], [4.932, 5.23, 7.722], [3.539, 5.602, 5.5], [1.914, 9.588, 10.577], [1.108, 0.937, 12.346], [0.9, 5.006, 5.202], [4.909, 9.574, 9.998], [0.714, 9.242, 9.549], [7.752, 8.002, 9.973], [8.326, 7.647, 12.442], [4.967, 3.49, 5.808], [1.839, 7.519, 5.713], [2.204, 9.295, 13.274], [8.409, 1.913, 5.685], [7.998, 6.759, 7.56], [3.024, 1.074, 8.046], [6.316, 5.269, 22.376], [7.428, 3.519, 22.085], [4.64, 0.082, 19.744], [10.149, 0.017, 21.888], [0.818, 3.627, 18.32], [7.758, 1.77, 23.899], [8.829, 1.703, 20.001], [4.949, 1.767, 23.851], [10.148, 3.512, 21.883], [3.652, 0.016, 23.474], [0.666, 0.279, 18.089], [2.18, 0.016, 22.082], [7.429, 0.021, 22.086], [2.066, 5.316, 18.526], [1.064, 1.766, 22.364], [0.825, 1.777, 20.22], [1.066, 8.766, 22.367], [2.507, 8.768, 23.897], [2.507, 1.769, 23.89], [8.904, 3.517, 23.472], [1.066, 5.265, 22.365], [9.949, 3.572, 19.805], [6.0, 0.144, 18.172], [5.979, 6.809, 18.391], [6.317, 8.771, 22.374], [3.488, 6.974, 17.983], [9.921, 7.067, 19.701], [8.424, 6.988, 18.155], [4.9, 0.019, 21.891], [4.584, 7.089, 19.821], [7.356, 5.194, 18.622], [8.903, 0.019, 23.474], [7.76, 5.268, 23.901], [2.04, 1.843, 18.566], [10.201, 1.768, 23.844], [4.95, 5.268, 23.85], [2.178, 7.016, 22.083], [6.313, 1.77, 22.375], [3.539, 8.826, 19.829], [8.55, 3.559, 18.352], [3.652, 7.016, 23.475], [3.65, 3.516, 23.474], [9.921, 10.455, 19.728], [10.147, 7.016, 21.884], [4.95, 8.766, 23.847], [6.064, 8.782, 20.108], [2.507, 5.266, 23.896], [3.53, 5.295, 19.944], [6.072, 1.719, 20.245], [8.906, 7.017, 23.475], [7.76, 8.773, 23.901], [3.288, 3.502, 18.106], [4.686, 3.497, 19.764], [1.643, 2.136, 16.302], [4.899, 7.017, 21.891], [10.202, 5.265, 23.84], [4.899, 3.517, 21.892], [2.179, 3.518, 22.079], [10.202, 8.762, 23.843], [0.816, 6.917, 18.206], [0.756, 8.825, 20.133], [6.312, 4.957, 16.361], [3.512, 1.81, 20.04], [7.258, 8.721, 18.404], [0.846, 5.303, 20.231], [7.428, 7.02, 22.091], [7.419, 1.76, 18.584], [5.011, 6.591, 16.537], [6.087, 5.146, 20.251], [8.54, 10.454, 18.006], [8.815, 5.335, 20.06], [3.122, 5.257, 16.19], [3.02, 3.364, 15.847], [6.061, 3.347, 18.306], [9.68, 1.808, 13.937], [2.944, 9.161, 15.871], [7.956, 2.146, 16.452], [10.122, 0.943, 16.094], [6.963, 3.286, 13.929], [7.312, 1.172, 13.048], [2.076, 8.833, 18.119], [0.43, 9.682, 15.295], [5.952, 8.464, 16.55], [8.733, 8.778, 19.9], [2.999, 5.972, 13.808], [8.65, 10.043, 11.37], [3.38, 0.28, 18.038], [6.518, 2.983, 15.628], [6.187, 7.542, 12.97], [1.576, 7.246, 14.64], [4.617, 2.393, 15.977], [6.291, 0.934, 14.906], [4.918, 6.75, 14.561], [4.838, 10.371, 16.207]]}, "structure_after_r2SCAN": {"cell_angstrom": [10.5, 10.5, 29.0], "elements": "Si O Si Si Si O O O O Si O O Si O O O O O Si O O Si O O Si Si O Si O Si O O O O Si O O Si O Si O O O Si Si O Si Si Si O Si O O O Si O O O O O O O O Si O O O O O Si O O Hf O Hf O O O O O O Hf O O O Hf Hf O Hf O O Hf Hf Hf O O Hf O Hf O O Hf Hf Hf O Hf O O O Hf O O Hf Hf Hf O O O O O O Hf O O Hf O O O O O O O O O O Hf O O Hf Hf O O O O Nb O O O O Ho O Ho Ho O O O Ho O O Nb Ho O O O O Ho", "tags": "0000100111000100000111001101100111011011100001101100001110011011110010002212121222122121222221112111211221222211221221211221112222211111121111111111111111111111111111", "positions_angstrom": [[8.664, 9.329, 6.092], [10.185, 8.838, 6.032], [7.684, 6.596, 5.945], [7.259, 2.282, 8.371], [5.211, 10.46, 11.349], [2.057, 10.131, 6.013], [5.978, 1.662, 7.578], [2.692, 5.292, 11.289], [4.465, 6.95, 12.077], [2.844, 2.437, 8.9], [9.453, 3.037, 5.099], [3.985, 9.291, 7.489], [4.941, 5.082, 6.119], [10.352, 0.139, 9.315], [10.035, 4.465, 7.348], [1.264, 8.725, 8.077], [8.048, 9.364, 7.612], [1.68, 3.224, 8.145], [7.469, 8.053, 8.412], [3.752, 0.554, 11.754], [3.625, 7.327, 9.506], [2.347, 10.326, 11.866], [6.226, 5.941, 5.602], [8.746, 0.332, 5.482], [5.322, 4.326, 8.99], [3.958, 6.288, 10.721], [8.416, 2.32, 7.256], [9.164, 0.735, 10.228], [4.287, 3.11, 8.981], [5.539, 1.998, 6.032], [4.389, 0.881, 5.761], [0.762, 3.579, 12.267], [10.336, 8.241, 10.41], [7.911, 1.26, 9.414], [3.386, 0.126, 6.803], [2.294, 2.686, 10.43], [0.629, 4.774, 9.853], [2.026, 5.938, 5.966], [6.18, 1.229, 11.301], [2.079, 8.66, 14.473], [6.829, 3.721, 8.962], [6.88, 1.986, 5.109], [7.811, 8.13, 5.344], [4.512, 8.522, 8.79], [0.859, 4.606, 8.262], [9.524, 1.948, 11.264], [0.159, 2.062, 12.487], [1.22, 8.806, 6.456], [1.606, 4.066, 10.967], [5.128, 5.257, 10.275], [9.922, 4.499, 5.719], [8.8, 5.603, 5.323], [1.813, 5.718, 7.567], [5.887, 7.891, 8.271], [8.861, 8.418, 11.123], [3.196, 3.399, 13.598], [5.8, 9.553, 12.585], [4.932, 5.23, 7.722], [3.539, 5.602, 5.5], [2.022, 9.676, 10.408], [1.232, 0.91, 12.247], [0.9, 5.006, 5.202], [4.966, 9.584, 9.969], [0.75, 9.27, 9.522], [7.822, 8.021, 9.947], [8.358, 7.675, 12.42], [4.967, 3.49, 5.808], [1.839, 7.519, 5.713], [2.394, 9.188, 12.966], [8.409, 1.913, 5.685], [7.998, 6.759, 7.56], [3.024, 1.074, 8.046], [6.952, 5.053, 21.969], [8.064, 3.303, 21.679], [5.26, -0.188, 19.346], [10.786, -0.199, 21.481], [1.282, 3.301, 17.971], [8.395, 1.554, 23.493], [9.448, 1.498, 19.626], [5.586, 1.55, 23.445], [10.784, 3.296, 21.477], [4.288, -0.2, 23.068], [1.303, -0.025, 17.737], [2.816, -0.2, 21.676], [8.066, -0.195, 21.68], [2.599, 4.996, 18.008], [1.701, 1.55, 21.958], [1.442, 1.494, 19.846], [1.702, 8.55, 21.961], [3.144, 8.551, 23.491], [3.143, 1.553, 23.484], [9.54, 3.3, 23.066], [1.702, 5.049, 21.959], [10.454, 3.363, 19.446], [6.607, -0.25, 17.751], [6.674, 6.906, 18.017], [6.953, 8.554, 21.967], [4.163, 6.605, 17.419], [10.627, 6.877, 19.336], [9.139, 6.891, 17.79], [5.536, -0.197, 21.485], [5.195, 6.792, 19.407], [8.035, 5.199, 18.216], [9.54, -0.197, 23.068], [8.397, 5.051, 23.495], [2.614, 1.564, 18.183], [10.838, 1.551, 23.438], [5.587, 5.052, 23.444], [2.815, 6.8, 21.677], [6.95, 1.554, 21.968], [4.171, 8.521, 19.312], [8.912, 3.392, 18.111], [4.289, 6.799, 23.069], [4.286, 3.3, 23.068], [10.598, 10.276, 19.382], [10.783, 6.799, 21.477], [5.586, 8.55, 23.441], [6.692, 8.645, 19.826], [3.143, 5.05, 23.49], [4.113, 5.05, 19.483], [6.67, 1.48, 19.837], [9.542, 6.801, 23.069], [8.396, 8.557, 23.495], [3.796, 3.235, 17.685], [5.248, 3.237, 19.283], [2.011, 1.716, 15.922], [5.535, 6.801, 21.484], [10.838, 5.048, 23.434], [5.535, 3.301, 21.486], [2.815, 3.302, 21.673], [10.838, 8.546, 23.437], [1.462, 6.711, 17.818], [1.408, 8.603, 19.744], [7.021, 4.844, 16.306], [4.116, 1.566, 19.638], [7.997, 8.603, 18.195], [1.449, 5.069, 19.812], [8.065, 6.804, 21.684], [7.994, 1.498, 18.23], [5.776, 6.442, 16.168], [6.655, 4.932, 19.699], [9.197, 10.262, 17.69], [9.466, 5.198, 19.697], [2.736, 4.746, 15.858], [3.239, 3.021, 15.352], [6.398, 2.744, 17.682], [9.862, 1.707, 13.82], [3.369, 9.012, 15.468], [8.461, 1.893, 16.192], [10.53, 0.674, 15.825], [7.262, 3.262, 13.872], [7.588, 1.32, 12.857], [2.681, 8.578, 17.66], [0.786, 9.411, 15.077], [6.486, 8.25, 15.6], [9.366, 8.598, 19.636], [3.208, 5.644, 13.632], [8.709, 10.078, 11.313], [3.996, 0.033, 17.646], [6.875, 2.695, 15.556], [6.309, 7.622, 13.174], [1.924, 7.078, 14.372], [4.951, 2.199, 15.495], [6.803, 0.815, 14.748], [5.195, 6.01, 14.398], [5.299, 10.166, 15.816]]}, "notes_on_the_results": {"known_limit": "Where our DFT code holds a lanthanide's 4f shell in the core, it uses pslibrary's PAW files with an added f projector. That projector was set by agreement with VASP, so a repeat in VASP isn't wholly independent. "}, "run_times": ["melt and quench of 2 cells with the learned potential PET-MAD, 64 runs (166 atoms): 2,017 to 4,886 s each on 4 vCPUs (AMD EPYC, Intel Xeon).", "r²SCAN relaxation in our DFT code, 128 runs (166 atoms): 128 to 1,450 s each on 16 vCPUs (AMD EPYC, Intel Xeon).", "HSE06 single point in our DFT code, 4 runs (166 atoms): 413 to 630 s each on 16 vCPUs (AMD EPYC)."]}